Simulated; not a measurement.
{"formula": "AuInI4", "space_group": "I-4", "property": "Bader charges", "method": {"name": "r²SCAN+rVV10, with Bader's analysis of the density", "program": "our DFT code", "known_error": "In our tests on over 100 crystals, our DFT code's and VASP's mean charges of an element differed by 0.01 e in the median, and by about 0.3 e at most, in perchlorates, where our DFT code's match a calculation with all the electrons."}, "notes": ["A Bader charge is not an oxidation state: in a salt it's usually smaller, and in an alloy it also counts how the atoms share the space.", "Our own script averages the atoms' charges, and gives any maximum of the density on a bond between two like atoms of a non-metal or metalloid to those atoms.", "The values leave out spin–orbit coupling.", "The remaining notes are on the crystal's structure and ground state.", "In our tests on compounds of Rh, Ir, Pd, Pt or Au with oxygen or a halogen, the gap in r²SCAN+rVV10 was typically 30 to 50% narrower than HSE06's, which may itself be too wide.", "With spin–orbit coupling a gap in r²SCAN+rVV10 is usually too narrow, so it needn't be nearer the real one than the gap without."], "structure": {"cell": {"a": 6.203, "c": 12.136}, "sites": [["Au", "2a", 0, 0, 0], ["In", "2c", 0, 0.5, 0.25], ["I", "8g", 0.2762, 0.2574, 0.1236]], "relaxed_in": "r²SCAN+rVV10", "starting_structure": "a calculated one, made by putting other elements into a structure from the Materials Project or the Crystallography Open Database and relaxing it with the learned potential PET-OMat"}, "values": {"mean_charges_e": {"Au": 0.01, "In": 1.13, "I": -0.29}, "mean_basin_volumes_Å3": {"Au": 29.1, "In": 21.7, "I": 45.6}}, "ground_state": {"method": "r²SCAN+rVV10", "program": "our DFT code", "energy_above_hull_meV_per_atom": 55, "magnetic_order": "none"}, "run_times": {"this_property": ["Our DFT code, r²SCAN+rVV10 single point with Bader charges (6 atoms, 200 k-points): 51 s on 4 vCPUs (Intel Xeon)."]}}